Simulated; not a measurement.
{"formula": "Sc5ZrIn2", "space_group": "Pbam", "property": "orbital make-up of the electronic states", "method": {"name": "r²SCAN, with Löwdin's projections of the states", "program": "our DFT code", "known_error": "In our tests on 61 crystals, our DFT code and VASP agreed within 0.05 eV on a centre and 1 point on a share nine times in ten, but another choice of orbitals often changes a share by 10 to 60% of itself, and typically moves a centre by 0.1 eV, or by 0.3 for an early metal's d and 0.7 for a metal's p."}, "notes": ["Our DFT code projects the states on free atoms' orbitals, made orthogonal by Löwdin's method, and our own script averages over energy, so counts and shares are approximate.", "A shell's centre is the mean energy of the middle 80% of its filled states, over all its element's atoms, and its marks are the means around their 10% and 90% points. Its count includes its share of the bonds, so a formally empty shell has one too.", "Energies are from the Fermi level, and states are counted down to −17 eV. A shell may have gaps between its marks, so its centre is a mean and needn't be a level. Weight in a distant band can pull a mark far out, and the centre too.", "Densities of states are of both spins, and are converged to about 5%, except beside narrow peaks and in dips. Those at the Fermi level are averaged over about 0.1 eV, so beside a steep edge they take in its tail.", "The rest of the states lies in shells that aren't named, such as most elements' outer s, or in no orbital, as between the atoms. Most metals' empty p shells aren't projected on, so their neighbours' counts and shares take in part of that weight.", "The d shell of Sc is wide enough to take in part of the neighbours' states, so its weight in the filled states and at the Fermi level can be too high.", "These states are calculated without spin–orbit coupling, which would split In 5p.", "The remaining notes are on the crystal's structure and ground state.", "r²SCAN can give a metal moments that are too large, or that the real one lacks, and can choose the wrong order."], "values": {"filled_shells": {"Sc 3d": {"electrons_per_atom": 1.8, "centre_eV": -1.18, "lower_mark_eV": -3.3, "upper_mark_eV": -0.2}, "Zr 4d": {"electrons_per_atom": 3.1, "centre_eV": -1.43, "lower_mark_eV": -3.4, "upper_mark_eV": -0.5}, "In 5s": {"electrons_per_atom": 1.2, "centre_eV": -6.02, "lower_mark_eV": -6.9, "upper_mark_eV": -3.9}, "In 5p": {"electrons_per_atom": 2.8, "centre_eV": -2.05, "lower_mark_eV": -3.7, "upper_mark_eV": -0.9}}, "states_at_the_fermi_level_per_eV_per_atom": 0.71, "mean_states_per_eV_per_atom_in_ranges_from_the_fermi_level": {"−1.5 to 0 eV": 0.98, "−0.3 to 0 eV": 0.71, "0 to 0.3 eV": 0.83, "0 to 1.5 eV": 1.1}, "shares_at_the_fermi_level_percent": {"Sc 3d": 68, "Zr 4d": 15, "In 5p": 9, "the rest": 8}, "states_at_the_fermi_level_per_eV_per_atom_of_its_element": {"Sc 3d": 0.77, "Zr 4d": 0.84, "In 5s": 0.01, "In 5p": 0.25}}, "structure": {"cell": {"a": 6.399, "b": 12.804, "c": 4.504}, "sites": [["Sc", "2a", 0, 0, 0], ["Sc", "4g", -0.0011, 0.2494, 0], ["Sc", "4h", 0.2475, 0.624, 0.5], ["Zr", "2c", 0, 0.5, 0], ["In", "4h", 0.2484, 0.8744, 0.5]], "relaxed_in": "r²SCAN", "starting_structure": "a calculated one from the Alexandria database"}, "ground_state": {"method": "r²SCAN", "program": "our DFT code", "energy_above_hull_meV_per_atom": 32, "magnetic_order": "ferromagnetic"}, "notes_on_the_results": {"notes": ["Within 1.5 eV of the Fermi level the density of states, per eV and atom and averaged over about 0.1 eV, is highest (1.64) at +0.75 eV. It stays above half of that from +0.12 to +1.13 eV. Within 1.5 eV of the Fermi level it is lowest (0.60) at −0.10 eV."]}, "run_times": {"this_property": ["Our DFT code, r²SCAN single point with density of states (16 atoms, 144 k-points, 825-point k-mesh for the density of states, spin-polarised): 1.7 min on 16 vCPUs (AMD EPYC)."]}}